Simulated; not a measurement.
{"formula": "Ni4Al3Si", "space_group": "R3", "property": "plasma frequency and Fermi velocity", "method": {"name": "r²SCAN", "program": "The DFT code and BoltzTraP2 26.3.1", "known_error": "In our tests on 28 metals, its plasma frequencies missed the measured ones by 13% in the median and were mostly too high, most of all in the magnets Fe and FeSn, at 1.7 and 2.6 times the measured."}, "notes": ["BoltzTraP2 interpolated the bands from 376 irreducible k-points. The sums over the Fermi surface are at 300 K, without spin–orbit coupling. The plasma frequency is Drude's, unscreened. All electrons are taken to have one mean free path λ, which isn't calculated. Correlations that make electrons heavier are left out."], "caution": "The crystal's structure or ground state is in some doubt; see the notes after the results.", "structure": {"cell": {"a": 6.468, "c": 7.753}, "sites": [["Ni", "3a", 0, 0, 0], ["Ni", "9b", 0.0339, 0.2638, 0.485], ["Al", "9b", 0.1077, 0.7075, 0.9112], ["Si", "3a", 0, 0, 0.7063]], "relaxed_in": "r²SCAN", "starting_structure": "a calculated one, made by putting other elements into a structure from the Materials Project or the Crystallography Open Database and relaxing it with the learned potential PET-OMat"}, "values": {"plasma_frequency_eV": 4.13, "rms_fermi_velocity_1e5_m_per_s": 5.68, "resistivity_times_mean_free_path_1e-16_ohm_m2": 17.0, "lowest_plasma_frequency_eV": 4.05, "highest_plasma_frequency_eV": 4.28, "resistivity_times_mean_free_path_along_best_axis_1e-16_ohm_m2": 15.6, "resistivity_times_mean_free_path_along_worst_axis_1e-16_ohm_m2": 17.7}, "ground_state": {"method": "r²SCAN", "program": "dft", "energy_above_hull_meV_per_atom": 0, "magnetic_order": "none"}, "notes_on_the_results": {"notes": ["The plasma frequency is 4.05 eV in the ab plane and 4.28 along c, with a root mean square of 4.13. On their own k-mesh, these sums have 0.24 states per eV and atom at the Fermi level.", "The resistivity times λ is 17.7 × 10⁻¹⁶ Ω m² in the ab plane and 15.6 along c, with a harmonic mean of 17.0.", "The remaining notes are on the crystal's structure and ground state.", "Learned potentials relaxed some other structures of this formula and put them higher, and DFT didn't calculate them, so one may still be lower."]}, "run_times": {"this_property": ["r²SCAN single point with band energies (8 atoms, 432 k-points, bands at 148 k-points): 18 s on 4 vCPUs (AMD EPYC).", "r²SCAN single point with band energies, 2 runs (8 atoms, 432 k-points): 11 s (bands at 320 k-points) and 12 s (bands at 376 k-points) on 16 vCPUs (AMD EPYC).", "BoltzTraP2, band interpolation and Boltzmann transport, 2 runs (8 atoms, 3 bands): 5 s (148 irreducible k-points) and 6 s (376 irreducible k-points) on 4 vCPUs (AMD EPYC).", "Together these used 8.1 vCPU-minutes."]}}